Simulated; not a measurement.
{"material": "Sr on In₂AsP(001)", "family": "semiconductors under one contact", "design": {"semiconductor": "In2AsP", "face": "(001)", "contact": "Sr"}, "name": "Sr on In₂AsP(001)", "semiconductor": "In2AsP", "semiconductor_face": "(001)", "contact": "Sr", "contact_structure": "fcc", "contact_space_group": "Fm-3m", "spin": "none, so any magnetic order is left out", "terminating_element": null, "segregated_element": null, "method": "Periodic cells of alternating semiconductor and contact, each with two interfaces and its own orientation of the contact, which takes the strain. The learned potential PET-MAD chose each cell's endings and arrangement. Our DFT code then relaxed all but the semiconductor's middle in r²SCAN (PAW, 480 eV). A barrier joins r²SCAN's Fermi level to the bulk's HSE06 band edges through the electrostatic potential in that middle, with spin–orbit coupling in the valence edge. It and the interface energy are means of the cell's two interfaces. The interface energy is against the bulk semiconductor and the strained contact, whose strain energy is the learned potential's, at the chemical potentials given, which are in the middle of any range that is left free, and against the pure element for any added atoms. That with no reservoir has each cell at the potentials that favour it least, of those that the two crystals allow with the difference between the two mixed elements held as given. A relaxation has settled once its forces are under 0.12 eV/Å and the next step promises under 0.03 eV, or once they are under 0.35 eV/Å and two steps have gained under 0.03 eV.", "check_against_measurements": {"summary": "The calculated electron barriers were compared with 84 published values, for cleanly laid metals and a few silicides on 16 semiconductors, and their difference between two semiconductors under one contact was 0.42 eV off (root mean square), or 0.38 eV without two partly finished cases. Diamond, SiC, GaN and ZnO were then set aside, as their barriers had been 0.6 to 1.2 eV off in separate checks of changing the contact, and on the other eleven it was 0.30 eV off, against 0.58 eV for predicting none, with barriers that were 0.16 eV too low on average, and nearly 0.4 eV on ZnS, ZnTe and CdTe. The difference between two contacts on one III–V crystal was worse than predicting none, and so was that between two nitrides or other such compounds on Si or Ge. On Ge, counting a later comparison, six of the seven contacts that were calculated under 0.35 eV measure 0.49 to 0.60. The ordered alloys, InAs, GaSb, AlSb, AlP, BP, BAs, BeTe, CdSe, the polar faces of CdS, compound contacts on any of these but Si and Ge, hole barriers, interface energies and the effect of changing the face are unchecked.", "properties": {"electron barrier": {"bar": "missed, with an error in a change of 0.42 eV, against a bar of 0.40 and 1.50 for predicting no change, once two partly finished cases are counted", "least_change_taken_as_resolved": "0.45 eV"}}, "failed": {"a barrier's change between two contacts on one III–V crystal": "an error in a change of 0.22 eV, against a bar of 0.40 and 0.17 for predicting no change", "a barrier's change between two nitrides or other such compounds on Si or Ge": "an error in a change of 0.36 eV, against a bar of 0.40 and 0.26 for predicting no change"}}, "notes": ["arsenic's chemical potential is against its layers as r²SCAN relaxed them, which lie much further apart than in grey arsenic", "every interface is clean and at 0 K; the search lets the outer 3 to 4 Å of each crystal mix, which for a reactive metal can take up most or all of the contact, as that may be only 11 Å thick", "the search is short and can miss the lowest arrangement, and the barriers have no image lowering or band bending", "the k-mesh is shifted to leave out the zone's centre, so states at a band's very edge aren't sampled; a negative barrier means that the Fermi level lies in the band, and its size is rough", "VASP supplied the band edges' small steps from the k-mesh to the true extrema, and the spin–orbit shift", "the two mixed elements' chemical potentials differ as the energies of formation of InAs and InP do, or as nearly as the contact allows", "In₂AsP is an ordered crystal, which stands for the alloy with equal parts"], "caution": "Some of these results are doubtful; see the notes after them.", "electron_barrier_eV": -0.58, "hole_barrier_eV": 1.34, "hse06_band_gap_eV": 0.75, "interface_energy_J_per_m2": -3.61, "interface_energy_with_no_reservoir_J_per_m2": -3.28, "values_are": "means over the cells", "cells_without_a_result": 0, "barrier_standard_error_eV": 0.28, "barrier_standard_error_is": "from the difference between a cell's two interfaces", "chemical_potentials_against_the_elements_eV": {"In": -0.37, "As": -0.39, "P": -0.37, "Sr": 0.0}, "cells": [{"contact_face": "(100)", "contact_strains_percent": [-1.5, -1.5], "area_angstrom2": 36.1, "formula": "As11In18P11Sr10", "electron_barrier_eV": -0.58, "hole_barrier_eV": 1.34, "interface_energy_J_per_m2": -3.61, "rough_electron_barriers_at_the_semiconductors_upper_and_lower_faces_from_the_field_in_its_middle_eV": [-0.3, -0.87], "k_mesh": [4, 4, 1], "largest_force_eV_per_angstrom": 0.08, "relaxation_settled": true, "thickest_mixed_layer_angstrom": 6.3, "contact_atoms": 10, "contact_atoms_over_3.6_angstrom_from_the_semiconductors": 0, "structure_from_the_learned_potential": {"lattice_angstrom": [[4.247, 4.248, 0.0], [-4.247, 4.248, 0.0], [4.297, -2.746, 39.476]], "species": ["P", "P", "In", "In", "Sr", "Sr", "As", "As", "In", "In", "P", "P", "In", "In", "As", "As", "In", "In", "P", "P", "In", "In", "As", "As", "In", "In", "P", "P", "In", "In", "As", "As", "In", "In", "P", "P", "In", "In", "As", "As", "Sr", "Sr", "P", "As", "Sr", "Sr", "Sr", "Sr", "Sr", "Sr"], "cartesian_positions_angstrom": [[-2.233, 2.89, -17.594], [-2.223, 7.029, -17.973], [-2.154, 4.01, -13.698], [2.1, 4.437, -13.641], [-0.056, 6.377, -11.668], [0.074, 2.128, -11.71], [2.136, 4.283, -10.674], [-2.114, 4.228, -10.643], [2.127, 2.124, -8.923], [2.122, 6.382, -8.926], [0.0, 6.372, -7.501], [0.0, 2.124, -7.501], [0.0, 0.0, -6.048], [0.0, 4.248, -6.048], [2.124, 4.248, -4.501], [-2.124, 4.248, -4.501], [2.124, 2.124, -2.952], [2.124, 6.372, -2.952], [0.0, 6.372, -1.5], [0.0, 2.124, -1.5], [0.0, 0.0, -0.047], [0.0, 4.248, -0.047], [2.124, 4.248, 1.5], [-2.124, 4.248, 1.5], [2.124, 2.124, 3.048], [2.124, 6.372, 3.048], [0.0, 6.372, 4.501], [0.0, 2.124, 4.501], [0.0, 0.0, 5.954], [0.0, 4.248, 5.954], [2.124, 4.248, 7.501], [-2.124, 4.248, 7.501], [2.116, 2.134, 9.046], [2.099, 6.369, 9.044], [-0.021, 2.106, 10.479], [-0.02, 6.358, 10.511], [-4.265, 4.245, 11.922], [0.007, 4.22, 11.92], [2.115, 4.237, 13.636], [-2.132, 4.226, 13.651], [-0.02, 6.353, 14.608], [-0.008, 2.115, 14.695], [-0.023, 2.08, 17.64], [-0.002, 6.327, 17.612], [-2.138, 4.216, 17.53], [2.118, 4.2, 17.893], [-0.036, 6.314, 20.666], [-0.053, 2.075, 20.629], [0.084, 3.732, 23.744], [4.056, 3.761, 23.711]]}, "structure_relaxed_in_r2scan": {"lattice_angstrom": [[4.247, 4.248, 0.0], [-4.247, 4.248, 0.0], [4.267, -2.719, 39.471]], "species": ["P", "P", "In", "In", "Sr", "Sr", "As", "As", "In", "In", "P", "P", "In", "In", "As", "As", "In", "In", "P", "P", "In", "In", "As", "As", "In", "In", "P", "P", "In", "In", "As", "As", "In", "In", "P", "P", "In", "In", "As", "As", "Sr", "Sr", "P", "As", "Sr", "Sr", "Sr", "Sr", "Sr", "Sr"], "cartesian_positions_angstrom": [[-2.182, 2.878, -17.509], [-2.175, 7.008, -17.979], [-2.144, 4.003, -13.737], [2.095, 4.471, -13.636], [-0.073, 6.378, -11.703], [0.06, 2.126, -11.716], [2.12, 4.281, -10.655], [-2.126, 4.224, -10.646], [2.121, 2.11, -8.932], [2.124, 6.386, -8.94], [0.0, 6.372, -7.501], [0.0, 2.124, -7.501], [0.0, 0.0, -6.048], [0.0, 4.248, -6.048], [2.124, 4.248, -4.501], [-2.124, 4.248, -4.501], [2.124, 2.124, -2.952], [2.124, 6.372, -2.952], [0.0, 6.372, -1.5], [0.0, 2.124, -1.5], [0.0, 0.0, -0.047], [0.0, 4.248, -0.047], [2.124, 4.248, 1.5], [-2.124, 4.248, 1.5], [2.124, 2.124, 3.048], [2.124, 6.372, 3.048], [0.0, 6.372, 4.501], [0.0, 2.124, 4.501], [0.0, 0.0, 5.954], [0.0, 4.248, 5.954], [2.124, 4.248, 7.501], [-2.124, 4.248, 7.501], [2.121, 2.124, 9.052], [2.109, 6.37, 9.052], [-0.009, 2.118, 10.482], [-0.009, 6.366, 10.501], [-4.259, 4.253, 11.938], [-0.003, 4.229, 11.937], [2.115, 4.241, 13.618], [-2.132, 4.238, 13.636], [-0.011, 6.362, 14.634], [-0.009, 2.115, 14.714], [-0.019, 2.107, 17.645], [-0.015, 6.355, 17.619], [-2.141, 4.233, 17.618], [2.106, 4.23, 17.845], [-0.034, 6.322, 20.656], [-0.03, 2.075, 20.612], [0.137, 3.687, 23.703], [4.049, 3.709, 23.722]]}}], "notes_on_the_results": {"notes": ["in cell 1 the two interfaces together are rich in the semiconductor's anions, as the search could choose among a face's endings and add atoms; a real contact with fewer to draw on could have another barrier", "in cell 1 none of the contact's atoms is clear of the semiconductor's, so the Fermi level is the reacted layer's, which needn't be a metal", "at electron barriers under 0.10 eV the Fermi level is inside r²SCAN's own conduction band, whose electrons may hold the barrier up", "in its cell the two crystals have mixed, so the interface isn't abrupt: the barrier there is that of the mixed layer found, and not of the contact's own crystal and face, and the interface energy includes the heat of that reaction, as far as this thin cell and short search let it go", "the search could add or remove atoms at the chemical potentials given, as if from a reservoir, and the interface energy includes what that gained; had the two crystals been their only source, with pure elements left over or the alloy's proportions shifted, the same cells would give −3.28 J/m², or less if those elements reacted in turn", "along (001) this ordered alloy is a stack of pure planes, and the search tried only three of each face's four endings, so which parent compound's layer meets the contact, and a surplus of up to a plane, may come from that limit or from only a slight preference"]}, "run_times": ["structure search with the learned potential PET-MAD, 2 runs (50 to 122 atoms): 169 to 340 s each on 16 vCPUs (Intel Xeon).", "r²SCAN relaxation in our DFT code (50 atoms): 59 s on 16 vCPUs (AMD EPYC).", "r²SCAN single point in our DFT code (50 atoms): 127 s on 16 vCPUs (AMD EPYC)."]}